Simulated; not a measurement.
{"film": "amorphous In–Ga–Zn oxide (In:Ga:Zn = 1:2:1)", "defect": "one added H", "series": "Added H atoms in amorphous In–Ga–Zn oxide (In:Ga:Zn = 1:2:1), from site to site", "method": "Plane-wave PAW DFT in our DFT code, at the one k-point (¼, ¼, ¼) and at the film's own fixed lattice. r²SCAN found the structures, with the middle of a smooth cutoff at 330 eV in the searches and then at 540 eV. HSE06, DD-PBE0 and HISS are single points at those structures, at 510 eV. DD-PBE0 has 1/ε∞ = 0.287 of exact exchange, by the film's calculated ε∞, and HISS is a double range-separated hybrid. An even number of electrons was relaxed without spin, and then tested for a lower magnetic state in r²SCAN, but in the hybrids only at saddles with a narrow gap. \"HSE06, relaxed\" is no single point, but has each structure converged again in HSE06. At each charge DFT relaxed starting structures about the site, and for a full shell that stayed there a learned potential proposed more. The lowest form at the site was taken, which needn't be the lowest in the cell. Where hops were searched, it then settled, step by step, into any lower minimum that it reaches with its electrons kept, either over less than 0.2 eV or, if that minimum is no hop away, by a way no higher than its lowest hop. Values are for the settled form unless they say otherwise. H was searched throughout one sphere, of radius 3.5 Å about an O, so its forms lie at different places. At +1 it's a hydroxyl. At −1 it was searched as H⁻ on metal, and separately as a hydroxyl beside two electrons that metals trap within 4.2 Å of the H, and a level takes the lower of those in each method unless it says otherwise. That second search mostly began by drawing two metals together as the O between them made way. It had no learned potential, hops or settling, so how fast its form arises is unknown, and charge 0 wasn't started from it. A formation energy has the Fermi level at the conduction edge, counts O from ½O₂ and H from ½H₂ at rest, and has Kumagai and Oba's correction for a charge's images. A level (q/q′) is the Fermi level at which those charges tie. Levels are counted from the same method's conduction edge in the perfect cell, with its atoms at rest, so a negative one is in the gap and a positive one in the band. That edge is at Γ, from a 2×2×2 mesh. Electrons that spread over more than a quarter of the atoms are the band's, and give no value. Atoms' shares and charges, lengths and harmonic wavenumbers are r²SCAN's. A free energy adds the ideal gas and three modes for each atom that comes or goes, and no other change in the film's vibrations or edges. To see whether the glass itself had relaxed, each full shell's form was undone, with any missing O put back in the best of up to 25 holes. A form one hop away wasn't, and may include such a gain. It's the end of one of the lowest few hops, and others may end lower. In, Ga and Zn count as bonded to O within 2.65, 2.35 and 2.5 Å, and to H within 2.45, 2.2 and 2.25. A bond to O is broken or made if it passes that by 0.15 Å on both sides. Coordinates are in Å from the O, the vacant site, the H or the middle of two H.", "film's_making": "The film is modelled by 8 cubic, periodic and stoichiometric cells of 171 atoms, with no surface and no hydrogen of their own. A learned potential cooled each from a melt, at 10 K/ps from 1,900 to 700 K, at no pressure. r²SCAN relaxed the cells to zero pressure, though a cube keeps a shear stress of about 1 GPa, and aged them: it put a vacancy (neutral, and +2) or a proton at each O, or a hydride beside each metal atom, relaxed, undid that and relaxed again, and kept any form that was over 0.04 eV lower with no O–O or metal–metal bond. A wider search can still find lower ones. A sputtered or ALD film isn't made so, and its structure may differ.", "known_errors": "At 34 sites r²SCAN's search was repeated with twice the effort and another seed. Of their 60 forms, 49 kept their energy within 0.05 eV. Seven came out lower, by up to 0.4 eV (about 30% of r²SCAN's gap), and four higher, by up to 0.75. Forms in five compositions were relaxed again in cells eight times as large, in r²SCAN at the lower cutoff and with no new search. Some bare vacancies then gave their electrons to the band, and fell by 0.4 to 1.5 eV (30% of r²SCAN's gap or more), so the small cell can hold forms that a film wouldn't. They were all three neutral ones whose filled level lay within 0.3 eV of the conduction edge, three of 13 from there to 0.7, and seven of nine at +1 within 0.6, but none of 13 deeper forms. With electrons kept at the defect, 39 levels moved by 0.05 eV (root mean square; 4% of that gap), and 81 formation energies by 0.06, but 20 others, in which more than five atoms move over 0.5 Å, by 0.18 (15%). At the same structures, 16 r²SCAN levels differed in VASP by 0.04 eV, and 40 formation energies by 0.07 (root mean squares; 3 and 5% of the gap). From each method's conduction edge, 29 levels lay on average 0.57 eV higher in r²SCAN than in the RPA with G₀W₀'s edge, and 0.40 higher in HSE06 (19 and 14% of G₀W₀'s gap). DD-PBE0's and HISS's differed from the RPA's by 2 and 5% of it (root mean squares), though their gaps are 17% wider. Those tests were made before the hydroxyl was searched at −1. With about twice the starts its energy stayed within 0.05 eV at 17 of 24 sites, fell at six, by up to 0.3 eV (about 25% of r²SCAN's gap), and rose at one, by 0.4. A site then also starts from the whole cell's other minima, which lowered about one in eight, by a median of 0.3 eV and up to 1.2. Others may be missed by as much. In cells eight times as large, 20 forms with two electrons trapped beside one H were relaxed again too. Five of the nine whose filled level lay over r²SCAN's conduction edge or within 0.3 eV of it gave them to the band, but none of 11 deeper ones. With their electrons kept, their levels moved by 0.05 eV (root mean square; 3% of r²SCAN's gap). With the hydroxyl, 13 r²SCAN levels differed in VASP by 0.02 eV (2% of the gap), and 11 lay on average 0.57 eV over the RPA's, HSE06's 0.36 over, DD-PBE0's 0.04 under and HISS's 0.06 over (19, 12, 1 and 2% of G₀W₀'s gap). The correction for images puts its whole charge at the H, which by a model of two point charges lowers its level by about 0.02 eV.", "lab_check": "We found no measured thermodynamic level or formation energy of this defect in an amorphous film, so those and their trends with composition are unchecked. r²SCAN and HSE06 make H a shallow donor in crystalline ZnO, In₂O₃ and β-Ga₂O₃, as H or muonium is observed to be, while DD-PBE0 and HISS put its (+1/−1) level 0.3 eV under β-Ga₂O₃'s conduction edge. In dense amorphous InGaZnO₄ each method makes the lowest H⁺ stabler than the lowest H⁻ up to the conduction edge, in all eight cells, and in HSE06 no neutral atom was stable at any of 58 sites, as measured carriers and muons imply. A hydroxyl beside two trapped electrons, which was searched after that check, is stabler than the cell's lowest H⁺ at the edge in one of them in DD-PBE0 and HISS, and in none in r²SCAN or HSE06. With no bar set, H⁻'s filled level there (at the 50 or so sites where it stood out from the valence band) was on average 27% shallower in HSE06 than a measured state that grows with H but may be OH's, and 3 to 6% deeper in HISS and DD-PBE0. Five of hydrogen's harmonic wavenumbers in crystalline ZnO and In₂O₃ were 5.3% from measured ones in r²SCAN (root mean square, with the stretches' anharmonicity taken out), which just misses our bar of 5%. HSE06's gap of amorphous InGaZnO₄ is 21% under measured ones, and DD-PBE0's and HISS's are 8 to 9% over.", "cell": {"atoms": "In18 Ga36 Zn18 O99", "side_Å": 12.97, "film's_density_g/cm³": 5.66}, "site": "cell 4, site 90, an O that was chosen at random, apart from its cell's others", "cell's_gap_eV": {"r²SCAN": 1.41, "HSE06": 2.56, "DD-PBE0": 3.64, "HISS": 3.5, "HSE06, relaxed": 2.61}, "calculated_static_permittivity_in_the_correction": 12.2, "charges": [{"charge": "+1", "starting_structures": "58, of which 8 went to another place or bonding", "hydrogen_is": "a hydroxyl", "hydrogen": [{"nearest_O_Å": 0.967, "next_O_Å": 2.58, "between_those_O_Å": 3.22, "nearest_O's_metals": "Zn at 1.99 Å (4 O), Zn at 2.03 Å (4 O), Zn at 2.09 Å (4 O)", "Bader_charge_e": 0.58}], "from_the_chosen_site_Å": 1.75, "film's_change": {"furthest_move": "O by 0.82 Å", "move_over_0.5_Å": "2 O and 1 Ga", "bonds_broken": "2 Ga–O", "bonds_made": "2 Ga–O"}, "atoms_within_3.5_Å_xyz": "H 0.00 0.00 0.00; O -0.77 -0.43 0.40; Zn -0.26 -0.70 2.34; Zn -2.33 0.79 0.14; Zn -0.93 -2.21 -0.68; O 0.38 2.55 -0.05; O -0.09 -1.39 -2.21; O 1.55 -1.22 1.92; O 2.81 0.98 0.60; Ga 1.73 2.39 1.18; Ga 0.76 2.46 -1.87; O -2.92 0.35 -1.62; O -0.79 1.96 -2.72; In -1.56 -0.17 -3.09", "H's_wavenumbers_cm⁻¹": [3732, 814, 733], "formation_energy_eV": {"r²SCAN": -0.87, "HSE06": -0.68, "DD-PBE0": -0.24, "HISS": -0.29, "HSE06, relaxed": -0.63}, "of_which_the_images'_correction_in_r²SCAN_eV": 0.11}, {"charge": "0", "searched_without": "any start from the hydroxyl beside trapped electrons, which with one electron may be a form too, and the lowest", "starting_structures": "2, of which 2 gave electrons to the conduction band", "no_form": "r²SCAN found none here, and the hybrids weren't tried."}, {"charge": "−1", "searched_as": "H⁻ on metal", "starting_structures": "45, of which 10 went to another place or bonding and 6 gave electrons to the conduction band", "hydrogen_is": "H on metal", "hydrogen": [{"nearest_O_Å": 2.474, "its_metals": "Zn at 1.67 Å (3 O), Ga at 1.86 Å (4 O)", "Bader_charge_e": -0.48}], "from_the_chosen_site_Å": 2.67, "film's_change": {"furthest_move": "In by 1.38 Å", "move_over_0.5_Å": "1 In and 2 O", "bonds_broken": "1 In–O, 1 Ga–O and 2 Zn–O", "bonds_made": "2 In–O"}, "atoms_within_3.5_Å_xyz": "H 0.00 0.00 0.00; Zn -1.38 0.20 -0.91; Ga 0.32 -1.05 1.49; O 1.70 -1.77 0.34; Zn -1.15 1.58 1.72; O 0.74 1.25 2.19; O -0.75 -2.45 0.82; O -1.25 -0.30 2.44; O -2.24 1.65 0.18; O -0.82 1.00 -2.56; Ga 0.19 -2.82 -0.71; O 0.83 -1.74 -2.24; In 2.88 -0.53 -0.75; O -3.02 -0.73 -0.45; O 2.40 1.09 -1.98; In 0.94 0.30 -3.30; Ga 2.36 1.88 1.70", "H's_wavenumbers_cm⁻¹": [1477, 870, 766], "highest_filled_Kohn–Sham_level_with_over_8%_on_H,_where_near_or_over_the_valence_edge_eV": {"r²SCAN": -1.29, "HSE06": -2.28, "DD-PBE0": -3.32, "HISS": -3.12, "HSE06, relaxed": -2.33}, "formation_energy_eV": {"r²SCAN": 1.33, "HSE06": 1.19, "DD-PBE0": 0.74, "HISS": 0.8, "HSE06, relaxed": 1.16}, "of_which_the_images'_correction_in_r²SCAN_eV": 0.13, "to_add_for_a_free_energy_eV": {"for its H, against 0.05 bar of H₂": {"100 °C": 0.31}}}, {"charge": "−1", "searched_as": "a hydroxyl beside two trapped electrons", "starting_structures": "101, of which 16 went to another place or bonding, 36 gave electrons to the conduction band and 4 trapped their charge elsewhere in the film", "hydrogen_is": "a hydroxyl", "hydrogen": [{"nearest_O_Å": 0.966, "next_O_Å": 2.55, "between_those_O_Å": 2.8, "nearest_O's_metals": "Zn at 1.99 Å (4 O), Zn at 2.02 Å (4 O), Zn at 2.14 Å (4 O)", "Bader_charge_e": 0.58}], "trapped_electrons": {"of_the_highest_filled_level": "In with 4 O has 23% (and gains 0.71 e), Ga with 4 O has 16% (and gains 0.45 e)", "closest_of_those_metals": "In–Ga at 2.79 Å, against 3.39 in the perfect film"}, "from_the_chosen_site_Å": 1.81, "film's_change": {"furthest_move": "O by 2.75 Å", "move_over_0.5_Å": "7 O and 1 Ga", "bonds_broken": "1 In–O, 7 Ga–O and 1 Zn–O", "bonds_made": "4 Ga–O and 3 Zn–O"}, "atoms_within_3.5_Å_xyz": "H 0.00 0.00 0.00; O -0.77 -0.43 0.40; Zn -2.33 0.78 0.17; Zn -0.34 -0.72 2.35; Zn -0.95 -2.24 -0.73; O -0.11 -1.32 -2.18; O 0.30 2.54 -0.03; O 1.53 -1.16 2.13; O 2.71 1.00 0.61; Ga 1.66 2.43 1.20; Ga 0.69 2.49 -1.86; O -2.94 0.45 -1.60; In -1.61 -0.14 -3.06; O 2.18 1.42 -2.30; O -0.84 2.01 -2.74", "H's_wavenumbers_cm⁻¹": [3744, 811, 700], "trapped_electrons'_Kohn–Sham_level_eV": {"r²SCAN": -0.59, "HSE06": -1.21, "DD-PBE0": -2.14, "HISS": -1.74, "HSE06, relaxed": -1.26}, "formation_energy_eV": {"r²SCAN": 1.06, "HSE06": 0.99, "DD-PBE0": 0.63, "HISS": 1.01, "HSE06, relaxed": 0.96}, "of_which_the_images'_correction_in_r²SCAN_eV": 0.07, "relaxed_at_+1,_in_r²SCAN_at_the_lower_cutoff": {"over_the_form_given_at_+1_eV": 1.79, "film's_furthest_atom_from_its_first_place_Å": 2.75}}], "level_(+1/−1)_from_the_conduction_edge_eV": {"r²SCAN": 0.96, "HSE06": 0.84, "DD-PBE0": 0.43, "HISS": 0.54, "HSE06, relaxed": 0.79}, "that_level_with_each_form_at_−1_eV": {"searched as H⁻ on metal": {"r²SCAN": 1.1, "HSE06": 0.94, "DD-PBE0": 0.49, "HISS": 0.54, "HSE06, relaxed": 0.89}, "searched as a hydroxyl beside two trapped electrons": {"r²SCAN": 0.96, "HSE06": 0.84, "DD-PBE0": 0.43, "HISS": 0.65, "HSE06, relaxed": 0.79}}, "stable_charge_at_the_conduction_edge,_before_any_hop": {"r²SCAN": "+1", "HSE06": "+1", "DD-PBE0": "+1", "HISS": "+1", "HSE06, relaxed": "+1"}, "those_methods_agree_on_it": true, "notes": ["In the first form at −1, the film doesn't go back once the defect is undone, but in r²SCAN stays 0.26 eV over where it began.", "In the second form at −1, the film doesn't go back once the defect is undone, but in r²SCAN stays 1.32 eV over where it began."], "note_on_the_runs": "A run of rough relaxations has up to four, with the time of all and the steps of the longest.", "run_times": ["rough r²SCAN relaxations of a search, in our DFT code, 33 runs (171 to 172 atoms): 69 to 620 s each on 8 vCPUs (AMD EPYC, Intel Xeon).", "relaxations with a learned potential, and not DFT, 2 runs (172 atoms): 5 s each on one shared H100.", "r²SCAN relaxation and single point, in our DFT code, 5 runs (171 to 172 atoms): 242 to 488 s each on 8 vCPUs (AMD EPYC, Intel Xeon).", "single points in HSE06, DD-PBE0, HISS, with the search for lower states, in our DFT code, 3 runs (171 to 172 atoms): 57 to 73 s each on one H200.", "HSE06 relaxation and single point, in our DFT code, 3 runs (171 to 172 atoms): 20 to 22 s each on one H200.", "r²SCAN force constants by finite differences, in our DFT code, 3 runs (172 atoms): 301 to 826 s each on 8 vCPUs (AMD EPYC, Intel Xeon).", "the molecule H₂ in each method, in our DFT code (2 atoms): 43 s on one H200.", "rough r²SCAN relaxations of a search, in our DFT code, 28 runs (171 to 172 atoms): 145 to 1,888 s each on 4 vCPUs (AMD EPYC, Intel Xeon).", "single points in HSE06, DD-PBE0, HISS, with the search for lower states, in our DFT code (172 atoms): 47 s on one H100.", "HSE06 relaxation and single point, in our DFT code (172 atoms): 25 s on one H100.", "rough r²SCAN relaxations of a search, in our DFT code (171 atoms): 12 s on one H200.", "r²SCAN relaxation and single point, in our DFT code (171 atoms): 13 s on one H200.", "single points in r²SCAN, HSE06, DD-PBE0, HISS, with the search for lower states, in our DFT code (171 atoms): 143 s on one H200.", "single points in HSE06, with the search for lower states, in our DFT code (171 atoms): 35 s on one H200."]}